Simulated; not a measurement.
{"formula": "Rb4MgCdSn2", "space_group": "C2/m", "property": "effective masses", "method": {"name": "r²SCAN without spin–orbit coupling or phonons, as the bare bands' conductivity masses, averaged over each edge's carriers at 300 K", "program": "The DFT code and BoltzTraP2 26.3.1", "known_error": "In our tests against HSE06 with spin–orbit coupling, r²SCAN's mean masses were 8% off for the electrons of 12 semiconductors and 13% off for the holes of nine, which were mostly too light."}, "notes": ["A carrier's mass is the harmonic mean over directions.", "The distance to the next band is the least at one k-point, among the states within 0.1 eV of the edge.", "Coordinates of k are in the reciprocal axes of the conventional cell."], "caution": "The crystal's structure or ground state is in some doubt; see the notes after the results.", "values": {"electron_mass_mₑ": 0.56, "electron_masses_by_direction_mₑ": {"at 2° from c": 0.33, "along b": 0.65, "at 2° from the normal to the bc plane": 1.3}, "electron_density_of_states_mass_mₑ": 0.71, "effective_density_of_conduction_states_at_300_K_per_cm3": 1.5e+19, "conduction_bottom_at": "Γ", "distance_to_the_next_conduction_band_eV": 0.24, "hole_mass_mₑ": 1.3, "hole_masses_by_direction_mₑ": {"along b": 0.74, "at 21° from the normal to the ab plane": 1.4, "at 16° from [10−1]": 3.9}, "hole_density_of_states_mass_mₑ": 1.5, "effective_density_of_valence_states_at_300_K_per_cm3": 4.8e+19, "valence_top_at": "zone-boundary point k = (0, 1, 0)", "distance_to_the_next_valence_band_eV": 0.33}, "structure": {"cell": {"a": 8.902, "b": 11.492, "c": 6.648, "beta": 90.23}, "sites": [["Rb", "8j", 0.1393, 0.3303, 0.7468], ["Mg", "2a", 0, 0, 0], ["Cd", "2c", 0, 0, 0.5], ["Sn", "4i", 0.2507, 0, 0.7508]], "relaxed_in": "r²SCAN", "starting_structure": "a calculated one from the Open Quantum Materials Database"}, "ground_state": {"method": "r²SCAN", "program": "dft", "energy_above_hull_meV_per_atom": 0, "magnetic_order": "none"}, "notes_on_the_results": {"notes": ["The remaining notes are on the crystal's structure and ground state.", "In r²SCAN, a gap as narrow as this crystal's is often half the real one, or less."]}, "run_times": {"this_property": ["r²SCAN single point with band energies, 2 runs (8 atoms, 72 k-points): 22 s (bands at 1 k-point) and 41 s (bands at 52 k-points) on 4 vCPUs (Intel Xeon).", "r²SCAN single point with band energies, 5 runs (8 atoms, 72 k-points): from 16 s (bands at 250 k-points) to 27 s (bands at 320 k-points) on 16 vCPUs (Intel Xeon), summing to 1.8 min.", "BoltzTraP2, band interpolation and Boltzmann transport (8 atoms, 6 bands, 826 irreducible k-points): 33 s on 4 vCPUs (AMD EPYC).", "Together these used 35 vCPU-minutes."]}}